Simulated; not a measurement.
{"formula": "C14H17N3O4", "space_group": "P-1", "property": "orbital make-up of the electronic states", "method": {"name": "r²SCAN+rVV10, with Löwdin's projections of the states", "program": "our DFT code", "known_error": "In our tests on 61 crystals, our DFT code and VASP agreed within 0.05 eV on a centre and 1 point on a share nine times in ten, but another choice of orbitals often changes a share by 10 to 60% of itself, and typically moves a centre by 0.1 eV, or by 0.3 for an early metal's d and 0.7 for a metal's p."}, "notes": ["Our DFT code projects the states on free atoms' orbitals, made orthogonal by Löwdin's method, and our own script averages over energy, so counts and shares are approximate.", "A shell's centre is the mean energy of the middle 80% of its filled states, over all its element's atoms, and its marks are the means around their 10% and 90% points. Its count includes its share of the bonds, so a formally empty shell has one too.", "Energies are from the valence-band top, and states are counted down to −12 eV. A shell may have gaps between its marks, so its centre is a mean and needn't be a level. Weight in a distant band can pull a mark far out, and the centre too.", "The shares of the highest filled and the lowest empty state are means over any states that are degenerate with them. Those within 0.3 eV can differ, since a flatter band nearby can outweigh that state.", "The rest of the states lies in shells that aren't named, such as most elements' outer s, or in no orbital, as between the atoms.", "The remaining notes are on the crystal's structure and ground state.", "In a crystal of molecules, the gap in r²SCAN+rVV10 was typically 35 to 45% narrower than by G₀W₀ in our tests."], "caution": "Some of these results are doubtful; see the notes after them.", "values": {"filled_shells": {"C 2p": {"electrons_per_atom": 2.7, "centre_eV": -5.13, "lower_mark_eV": -9.4, "upper_mark_eV": -1.3}, "H 1s": {"electrons_per_atom": 0.6, "centre_eV": -6.2, "lower_mark_eV": -9.8, "upper_mark_eV": -3.0}, "O 2p": {"electrons_per_atom": 4.7, "centre_eV": -4.11, "lower_mark_eV": -8.0, "upper_mark_eV": -1.4}, "N 2p": {"electrons_per_atom": 3.4, "centre_eV": -4.83, "lower_mark_eV": -10.4, "upper_mark_eV": -1.0}}, "shares_within_0.3_eV_of_the_valence_band_top_percent": {"C 2p": 55, "N 2p": 21, "O 2p": 20, "H 1s": 2, "the rest": 1}, "shares_within_0.3_eV_of_the_conduction_band_bottom_percent": {"C 2p": 69, "N 2p": 18, "O 2p": 9, "H 1s": 1, "the rest": 3}, "shares_of_the_highest_filled_state_percent": {"C 2p": 49, "N 2p": 29, "O 2p": 19, "H 1s": 2, "the rest": 1}, "shares_of_the_lowest_empty_state_percent": {"C 2p": 68, "N 2p": 21, "O 2p": 7, "H 1s": 1, "the rest": 4}}, "structure": {"cell": {"a": 7.137, "b": 9.502, "c": 10.129, "alpha": 91.92, "beta": 98.77, "gamma": 107.67}, "sites": [["C", "2i", 0.0578, 0.1831, 0.2236], ["C", "2i", 0.0658, 0.3005, 0.1434], ["C", "2i", 0.0771, 0.9718, 0.8146], ["C", "2i", 0.1731, 0.466, 0.6983], ["C", "2i", 0.1811, 0.2129, 0.3486], ["C", "2i", 0.1931, 0.4403, 0.1921], ["C", "2i", 0.2073, 0.5972, 0.6357], ["C", "2i", 0.2548, 0.4646, 0.8321], ["C", "2i", 0.2741, 0.8716, 0.5234], ["C", "2i", 0.3061, 0.3563, 0.3875], ["C", "2i", 0.3266, 0.7299, 0.7076], ["C", "2i", 0.3774, 0.596, 0.9019], ["C", "2i", 0.4184, 0.7295, 0.8415], ["C", "2i", 0.4426, 0.1341, 0.0914], ["H", "2i", 0.0238, 0.7119, 0.9553], ["H", "2i", 0.081, 0.3626, 0.642], ["H", "2i", 0.1219, 0.8351, 0.2081], ["H", "2i", 0.1115, 0.8339, 0.5133], ["H", "2i", 0.1441, 0.596, 0.5315], ["H", "2i", 0.1785, 0.1254, 0.4145], ["H", "2i", 0.1974, 0.5343, 0.1333], ["H", "2i", 0.2002, 0.9089, 0.995], ["H", "2i", 0.2253, 0.3612, 0.8794], ["H", "2i", 0.3244, 0.7991, 0.2096], ["H", "2i", 0.3235, 0.8077, 0.4522], ["H", "2i", 0.3257, 0.9884, 0.5068], ["H", "2i", 0.4044, 0.3807, 0.4838], ["H", "2i", 0.3478, 0.2013, 0.7278], ["H", "2i", 0.4276, 0.0343, 0.144], ["H", "2i", 0.4463, 0.599, 1.0053], ["H", "2i", 0.4834, 0.6632, 0.3124], ["O", "2i", 0.0726, 0.0736, 0.7417], ["O", "2i", 0.2021, 0.8032, 0.1514], ["O", "2i", 0.3647, 0.8636, 0.6574], ["O", "2i", 0.471, 0.2286, 0.6912], ["N", "2i", 0.2037, 0.9924, 0.9323], ["N", "2i", 0.3129, 0.4693, 0.3114], ["N", "2i", 0.3328, 0.1301, 0.9767]], "relaxed_in": "r²SCAN+rVV10", "starting_structure": "a measured one from the Crystallography Open Database"}, "ground_state": {"method": "r²SCAN+rVV10", "program": "our DFT code", "energy_above_hull_meV_per_atom": 213, "magnetic_order": "none"}, "notes_on_the_results": {"notes": ["What a shell has below the lowest energy that is counted, as in the 2s bands of N, O and F, is left out, so its count can be short. That limit may run through a band here, so the marks and centres of N 2p may depend on it.", "The remaining notes are on the crystal's structure and ground state.", "Its volume ends 9% smaller than in the measured structure from which it began. The calculation leaves out thermal and zero-point expansion."]}, "run_times": {"this_property": ["Our DFT code, r²SCAN+rVV10 single point with density of states (76 atoms, 36 k-points, 324-point k-mesh for the density of states): 2.3 min on 16 vCPUs (AMD EPYC)."]}}